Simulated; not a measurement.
{"formula": "Y4Mg3Ru", "space_group": "P4/mmm", "property": "a calculation that gave no result", "of": {"calculation": "magnetocrystalline anisotropy", "settings": {"functional": "r2SCAN", "self-consistent": false}}, "method": {"name": "magnetocrystalline anisotropy, for the crystal as relaxed in r²SCAN", "program": "dft"}, "caution": "The crystal's structure or ground state is in some doubt; see the notes after the results.", "structure": {"cell": {"a": 3.537, "c": 16.414}, "sites": [["Y", "2g", 0, 0, 0.1312], ["Y", "2g", 0, 0, 0.4021], ["Mg", "1c", 0.5, 0.5, 0], ["Mg", "2h", 0.5, 0.5, 0.2621], ["Ru", "1d", 0.5, 0.5, 0.5]], "relaxed_in": "r²SCAN", "starting_structure": "a calculated one from the Alexandria database"}, "ground_state": {"method": "r²SCAN", "program": "dft", "energy_above_hull_meV_per_atom": 21, "magnetic_order": "ferromagnetic", "kind_of_order_is_decided_in_this_method": false}, "notes_on_the_results": {"notes": ["The anisotropy is not settled, since the spins' response to spin–orbit coupling could not be solved.", "The remaining notes are on the crystal's structure and ground state.", "The magnetic order is undecided, since the lowest states are too close to rank with confidence. DFT often gives a metal weak moments that the real one lacks, so this one's may not be real."]}, "run_times": {"this_calculation": ["r²SCAN single point with force-theorem magnetic anisotropy, stopped by an error (8 atoms, 363 k-points, spin-polarised): 25 s on 16 vCPUs (AMD EPYC)."]}}